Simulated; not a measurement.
{"formula": "ZrS3", "space_group": "P2_1/m", "property": "quasiparticle band gap", "method": {"name": "G₀W₀ from r²SCAN, without phonons or spin–orbit coupling, but for the values that name the coupling", "program": "dft", "known_error": "In our tests on nine chalcogenides, nitrides and silicides of early transition metals, G₀W₀ from r²SCAN missed the measured gap by 0.15 eV on average, and was usually too wide."}, "notes": ["For the gap with spin–orbit coupling, each band edge is moved as the coupling moves it in r²SCAN.", "The DFT code gives the quasiparticle levels, and our own scripts extrapolate them in plane waves and k-points and interpolate them onto a denser mesh of k-points.", "Coordinates of k are in the reciprocal axes of the conventional cell."], "structure": {"cell": {"a": 5.147, "b": 3.637, "c": 9.014, "beta": 97.38}, "sites": [["Zr", "2e", 0.2153, 0.25, 0.3453], ["S", "2e", 0.0274, 0.25, 0.8285], ["S", "2e", 0.626, 0.25, 0.8317], ["S", "2e", 0.7375, 0.25, 0.4456]], "relaxed_in": "r²SCAN+rVV10", "starting_structure": "a calculated one from the Materials Project"}, "values": {"band_gap_eV": 2.26, "gap_type": "indirect", "valence_top_at": "near k = (0.2, 0, −0.13)", "conduction_bottom_at": "zone-boundary point k = (0, 0, 0.5)", "least_direct_gap_eV": 2.34, "least_direct_gap_at": "zone-boundary point k = (0, 0, 0.5)", "numerical_error_eV": 0.08, "quasiparticle_weight_at_valence_top": 0.77, "quasiparticle_weight_at_conduction_bottom": 0.78, "gap_between_the_same_states_in_r²SCAN_eV": 1.46, "gap_between_the_same_states_with_bare_exchange_eV": 8.4, "band_gap_with_spin_orbit_eV": 2.26, "gap_type_with_spin_orbit": "indirect, but nearly direct", "least_direct_gap_with_spin_orbit_eV": 2.33}, "measured": ["Measured: band gap 1.91 eV.", "Measured: optical gap 2.08 eV (ZrSe3 type, single crystal, indirect exciton gap, E perpendicular to b, optical absorption).", "Measured: optical gap 2.17 eV (monoclinic, single crystal, optical transmission).", "Measured: smallest direct gap 2.57 eV (ZrSe3 type, single crystal, E perpendicular to b, optical absorption)."], "ground_state": {"method": "r²SCAN+rVV10", "program": "dft", "energy_above_hull_meV_per_atom": 0, "band_gap_eV": 1.44, "magnetic_order": "none"}, "notes_on_the_results": {"notes": ["G₀W₀ starts from r²SCAN without rVV10, whose gap on this structure is 1.46 eV.", "On 72 k-points, with the screening and the empty bands cut off at 100 eV, G₀W₀'s gap is an unconverged 2.20 eV. Extrapolating the mesh, from 50 and 72 points, changes that by −0.05 eV. Extrapolating the basis, by runs with harder PAW files and cutoffs of up to 260 eV on a coarser mesh, and by a remainder that is fitted to higher cutoffs in small cells, changes it by +0.11 eV. An edge lies between the mesh's points, where the correction is interpolated. The numerical error is about ±0.08 eV, mostly from the basis.", "Spin–orbit coupling changes r²SCAN's gap by under 0.02 eV."]}, "run_times": {"this_property": ["G₀W₀@r²SCAN quasiparticle energies with their ground state, 2 runs (8 atoms, 410 bands, 100 eV screening cutoff): 14 s (50 k-points) and 22 s (72 k-points) on 16 vCPUs (AMD EPYC).", "G₀W₀@r²SCAN quasiparticle energies with their ground state, 4 runs (8 atoms, 4 k-points): from 8 s (410 bands, 100 eV screening cutoff) to 49 s (1,623 bands, 260 eV screening cutoff) on 4 vCPUs (AMD EPYC), summing to 94 s.", "r²SCAN+rVV10 single point with band energies, 2 runs (8 atoms, 60 k-points): 7 s (bands at 35 k-points) and 9 s (bands at 2 k-points) on 4 vCPUs (AMD EPYC).", "r²SCAN single point, 2 runs (8 atoms): 8 s (60 k-points) and 21 s (210 k-points) on 4 vCPUs (Intel Xeon).", "r²SCAN single point with band energies, 4 runs (8 atoms, 60 k-points): from 6 s (bands at 1 k-point) to 17 s (bands at 38 k-points) on 4 vCPUs, summing to 44 s.", "r²SCAN+SOC single point with band energies (8 atoms, 60 k-points, with a search for the band edges over many further k-points): 6 s on 16 vCPUs (AMD EPYC).", "Together these used 23 vCPU-minutes."]}}